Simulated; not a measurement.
{"formula": "Ca2MgAu2", "space_group": "C2/m", "property": "relaxed structure and formation energy", "method": {"name": "r²SCAN", "program": "our DFT code", "known_error": "On alloys and other crystals with few anions or none in our tests, it missed measured formation enthalpies by 0.05 eV per atom and volumes by 1.5% on average. Its competing phases and elements may have used any of our builds. Put on one zero, their energies agreed within 0.13 meV per atom in nine of ten, but about one magnetic run in fifty ended in another state."}, "notes": ["A learned potential took the relaxation's first steps, and DFT finished it. No distortion of lower symmetry was looked for, except any that an order of spins or orbitals brings, so the crystal may be unstable against one.", "The values with spin–orbit coupling rest on a further run, with no atom moved. All the others leave it out. In our tests on six compounds, our DFT code and VASP differed by 0.01 eV per atom on average in the coupling's effect on the formation energy.", "The hull is built from a list of measured and predicted phases of these elements, in the same method. Most of those were relaxed by a learned potential and then loosely by DFT, which in a few left the potential's cell as it was.", "In our tests the cohesive energies of 22 transition metals missed by 0.4 eV per atom on average, and a compound carries its elements' errors in proportion.", "The states at the Fermi level are averaged over about 0.1 eV.", "A label such as Ca1 counts that element's sites, in the structure's order.", "The formation energy is relative to fcc Ca, hcp Mg and fcc Au."], "structure": {"cell": {"a": 12.14, "b": 4.29, "c": 10.95, "beta": 119.77}, "sites": [["Ca", "4i", 0.0175, 0, 0.1789], ["Ca", "4i", 0.1797, 0, 0.6037], ["Mg", "4i", 0.2855, 0, 0.1272], ["Au", "4i", 0.3658, 0, 0.9302], ["Au", "4i", 0.4819, 0, 0.6208]], "relaxed_in": "r²SCAN", "before_relaxation": {"source": "a calculated one from the Alexandria database", "space_group": "C2/m", "cell": {"a": 11.929, "b": 4.426, "c": 10.934, "beta": 119.41}, "sites": [["Ca", "4i", 0.0154, 0, 0.1782], ["Ca", "4i", 0.1818, 0, 0.6025], ["Mg", "4i", 0.2865, 0, 0.1306], ["Au", "4i", 0.3626, 0, 0.9273], ["Au", "4i", 0.4749, 0, 0.6191]]}}, "values": {"formation_energy_eV_per_atom": -0.71, "energy_above_hull_meV_per_atom": 42, "cohesive_energy_eV_per_atom": 3.25, "band_gap_eV": 0.0, "states_at_fermi_level_per_eV_per_atom": 0.5, "unenhanced_sommerfeld_coefficient_mJ_per_K2_per_mol_of_atoms": 1.17, "density_g_per_cm3": 6.69, "volume_Å3_per_atom": 24.76, "magnetic_order": "none", "formation_energy_with_spin_orbit_eV_per_atom": -0.725, "band_gap_with_spin_orbit_eV": 0.0, "states_at_fermi_level_with_spin_orbit_per_eV_per_atom": 0.47, "dimensions_of_bonding": 3, "is_polar": false, "nearest_neighbours_Å": {"Mg–Au": 2.69, "Ca–Au": 3.07}, "neighbours": {"Ca1": "6 Au (2 at 3.07, 2 at 3.12 and 2 at 3.23 Å), 4 Mg (2 at 3.36, 1 at 3.54 and 1 at 3.57 Å) and 3 Ca (1 at 3.72 and 2 at 3.88 Å)", "Ca2": "6 Au at 3.12 to 3.58 Å, 2 Mg at 3.50 Å and 3 Ca (1 at 3.79 and 2 at 3.88 Å)", "Mg": "4 Au (2 at 2.69, 1 at 2.77 and 1 at 2.80 Å), 2 Mg at 3.27 Å and 6 Ca at 3.36 to 3.57 Å", "Au1": "3 Mg (2 at 2.69 and 1 at 2.77 Å), 1 Au at 2.83 Å and 5 Ca (2 at 3.12, 1 at 3.14 and 2 at 3.23 Å)", "Au2": "1 Mg at 2.80 Å, 1 Au at 2.89 Å and 7 Ca at 3.07 to 3.58 Å"}, "lowest_mixture_of_other_formulas": [{"formula": "CaMgAu", "space_group": "Pnma", "share_of_atoms": 0.6, "formation_energy_eV_per_atom": -0.685, "structure_is_from": "OQMD"}, {"formula": "CaAu", "space_group": "P2_1/m", "share_of_atoms": 0.4, "formation_energy_eV_per_atom": -0.853, "structure_is_by_analogy": true}], "energy_above_that_mixture_meV_per_atom": 42}, "notes_on_the_results": {"notes": ["Another structure of this formula, one from Alexandria in space group P4/mbm, lies 3 meV per atom below the crystal, which counts as a tie, and has nearly the same volume.", "No lower state came from starting with parallel or opposed spins."]}, "run_times": {"relaxation_and_ground_state": ["The learned potential PET-MAD, first guess at the structure, which DFT may not use (10 atoms): 14 s on 4 vCPUs (AMD EPYC).", "Our DFT code, r²SCAN single point, 2 runs (10 atoms): 19 s (144 k-points, light settings) and 29 s (48 k-points, spin-polarised) on 4 vCPUs (Intel Xeon).", "Our DFT code, r²SCAN single point, 9 runs: from 13 s (10 atoms, 144 k-points, spin-polarised, light settings) to 32 s (20 atoms, 72 k-points, spin-polarised, light settings) on 16 vCPUs, summing to 2.7 min.", "Our DFT code, r²SCAN relaxation, 2 runs (10 atoms, 5 steps): 20 s (160 k-points) and 33 s (400 k-points) on 16 vCPUs (Intel Xeon).", "Our DFT code, r²SCAN single point with band energies (10 atoms, 200 k-points, bands at 276 k-points): 71 s on 16 vCPUs (Intel Xeon).", "Our DFT code, r²SCAN single point with density of states (10 atoms, 100 k-points, 800-point k-mesh for the density of states): 17 s on 16 vCPUs (Intel Xeon).", "Our DFT code, r²SCAN+SOC single point with density of states (10 atoms, 100 k-points, 800-point k-mesh for the density of states): 74 s on 16 vCPUs (Intel Xeon).", "Together these used 1.7 vCPU-hours."]}}